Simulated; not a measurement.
{"what": "the C 1s and Si 2p XPS lines at a defect", "defect": "interstitial H", "place": "2.0 Å into the 4H-SiC from interface 1, 4H-SiC(1-100) under SiO₂", "stack": "SiO₂ on 4H-SiC(1-100)", "series": ["XPS lines: interstitial H in a stack of SiO₂ on 4H-SiC(1-100), by its depth at interface 1, 4H-SiC(1-100) under SiO₂"], "model": "The clean cell has 265 atoms and is 12.3 × 10.1 Å in the plane. It repeats 13 Å of 4H-SiC and 12 Å of amorphous SiO₂, with no vacuum. In the plane the 4H-SiC has r²SCAN's lattice constant (a = 3.078 Å). The film is one small, fully bonded network of about 2.2 g/cm³, which stands in for the glass. Interface 1 has seven Si–O, four C–Si and three C–O bonds to the film. Interface 2 has seven Si–O, five C–Si and two C–O bonds to the film. The cell is one of 48 networks that were annealed by switching bonds under a model of springs, with four H atoms on chosen sorts of site. The learned potential PET-MAD relaxed the lowest, and r²SCAN chose among eight for a low energy, a clean gap, a small field in the channel and a usual density. The cell was aged until 47 anneals and pushes with PET-MAD proposed nothing that r²SCAN put 0.01 eV lower. r²SCAN then relaxed its atoms and its period. A real interface has many local structures, and this is only one.", "method": "XPS binding energies by ΔSCF in VASP 6.6.1, with plane waves to 420 eV and PAW potentials, in the screened hybrid HSE06, the meta-GGA r²SCAN and the GGA PBEsol, each self-consistent. A binding energy is the total energy with one core electron taken from one atom, less the ground state's, with the atoms held. The valence electrons relax about the hole. The hole is spherical and has no spin, and the other core electrons are frozen, so there are no multiplets, spin–orbit splittings, satellites or widths. The structures were relaxed beforehand in our DFT code's HSE06. The runs have the one k-point (¼, ¼, ¼). The electron leaves the cell, and the hole's periodic images are removed by this study's own solution of Komsa and Pasquarello's model, with the layers' calculated optical permittivities. That leaves a lone hole at its nearest interface, with the thick layer on each side going on for ever, and with any layer of under 8.5 Å between them as it is. No layer has free carriers. The defect has the lowest form that a search found near its site, from starts that were built by rule or proposed by learned potentials. It's named as it was built, and its bonds show what it became. Only a few of the added and near atoms have a hole. Most near ones were picked for a bond to an added atom or for the largest change of their potential in our DFT code, so they aren't typical. Each charge has the spin that a search for lower electronic states found in our DFT code, and keeps it with the hole. Of the charges that stayed at the defect, those given are up to three that HSE06 has lowest as the Fermi level crosses the gap of 4H-SiC, with the one at its top, and the neutral one of a bare O vacancy. None under −4 was tried, and those over +4 only for some impurities and added protons. The defect's own images are removed by that model too, with static permittivities, and its cell is lined up with the clean stack at the far atoms. The PAW files are C, H, O and Si_GW. VASP's warning from BRMIX comes once, as a charged cell's run starts from neutral atoms' densities, and is harmless there. Where mixing didn't settle, a run went on by direct minimisation, and any error from FEXCP is that first try's.", "known_errors": "Against measurements, this study's HSE06 values (r²SCAN's at metals) were off on average by 0.32 eV (28.4%) in 55 shifts of atoms at interfaces or defects (with the right sign in 50 of the 51 of 0.3 eV or more), 0.33 eV (12.1%) in 16 shifts between layers (with the right sign in 16 of the 16 of 0.3 eV or more) and 0.42 eV (42% of a typical shift of 1 eV) in 38 lines counted from another element's or from a metal's Fermi level. Our marks are 25% with nine right signs in ten for each of the first two groups, and 0.5 eV for the third. By those, the first misses. Without GeO₂'s values, whose miss led us to change Ge's PAW file, the first group was 0.29 eV (26.6%) off, and the first misses. 49 more measured values have no calculated one. A measured peak's assignment to a bonding is itself often inferred, and some were measured on another shell, as Ga's and Ge's 3d. Of the shifts in the first two groups, Si's 36 were 0.20 eV (10.8%) off. As a test of the frozen core, HSE06's shifts between gas molecules were set against all-electron ΔSCF in PySCF: C 1s was, on average over 6 shifts, 0.09 eV (2%) off, mostly too large; Si 2p was, on average over 5 shifts, 0.26 eV (12%) too large. In r²SCAN, a cell of twice the area moved six shifts in three clean stacks by up to 0.04 eV (4% of a shift of 1 eV), and a 4 × 4 mesh of k-points by up to 0.01. A shift between two layers includes this model's interface dipole. Its error can only be judged from the band offsets, which have the functional's own error too. Over this study's defects the size checks average 0.02, 0.03 and 0.07 eV at charges 0, ±1 and ±2 (about 9, 3 and 6% of the initial-state changes), though far-reaching forms have none. At ±3 and ±4, where few have one, the correction for the defect's images averages 0.4 eV (25%). No higher charge has one, so those are the least sure. ", "notes": ["No value is given where a run didn't converge or gave no result. That is so in HSE06 for Si137 in charge +1.", "No value is given where the hole pulls an empty level under the filled ones, and draws electrons into it, which sudden photoemission need not do. That is so in r²SCAN and PBEsol for Si137 in charge +1."], "conventions": "A shift is positive where the binding energy is higher, and counts from a layer's mean line in the clean stack: C 1s and Si 2p from that of the 4H-SiC. A mean line is that of the layer's regular inner atoms, with their mean initial state and the mean screening of up to three of them. A shift's initial-state part is that of the core's Kohn–Sham level in the ground state, and its final-state part is the rest, which comes from how the hole is screened. Each binding energy is calculated as a difference from the same line in a gas, and put on an absolute scale by the measured C 1s at 290.91 eV in CH₄ (as given in Huang, J. Chem. Theory Comput., 20, 7990, 2024) and Si 2p at 107.3 eV in SiH₄ (as given in Ozaki, arXiv:1607.05544, 2016). A shift uses no measured value. The valence edge of 4H-SiC is its bulk's, at the layer's middle in the clean stack, in each functional's own bands, and a crystal's includes spin–orbit coupling. Its distance from this cell's last filled level is our DFT code's, with r²SCAN's for PBEsol. A measurement from the Fermi level is higher by that level's height over the edge. An IAO charge is an atom's charge in our DFT code's intrinsic atomic orbitals, in HSE06, without the hole. Atoms keep their numbers in the clean stack. A depth counts from the plane that divides two layers, which an interface's own atoms can lie on either side of. Both interfaces are 4H-SiC(1-100) under SiO₂. Added atoms follow the last. A change is an atom's binding energy with the defect, less its own in the clean stack. Places in Å count from the defect's centre, with z across the layers. A size check is what a cell of twice the area, relaxed again, would add to a line's initial-state part, going by the potential at that atom in our DFT code's HSE06. The values don't include it.", "mean_lines_of_the_clean_stack": [{"line": "Si 2p", "layer": "4H-SiC", "inner_atoms": 40, "of_which_a_hole_counts_in_the_mean": 1, "shift_eV": "the zero", "Si 2p binding energy from the valence edge of 4H-SiC, eV": {"HSE06": 99.23, "r²SCAN": 99.6, "PBEsol": 99.8}, "standard_deviation_of_their_initial_state_shifts_in_PBEsol_eV": 0.05, "slope_of_the_layer's_initial_state_shifts_along_z_in_PBEsol_eV_per_nm": 0.02, "part of the line that is screening by the other layers, in the continuum model, eV": 0.04}, {"line": "C 1s", "layer": "4H-SiC", "inner_atoms": 40, "of_which_a_hole_counts_in_the_mean": 1, "shift_eV": "the zero", "C 1s binding energy from the valence edge of 4H-SiC, eV": {"HSE06": 281.51, "r²SCAN": 281.82, "PBEsol": 282.28}, "standard_deviation_of_their_initial_state_shifts_in_PBEsol_eV": 0.06, "slope_of_the_layer's_initial_state_shifts_along_z_in_PBEsol_eV_per_nm": 0.02, "part of the line that is screening by the other layers, in the continuum model, eV": 0.04}, {"line": "Si 2p", "layer": "amorphous SiO₂", "inner_atoms": 17, "of_which_a_hole_counts_in_the_mean": 3, "shift_eV": {"HSE06": 2.61, "r²SCAN": 2.68, "PBEsol": 2.49}, "Si 2p binding energy from the valence edge of 4H-SiC, eV": {"HSE06": 101.84, "r²SCAN": 102.28, "PBEsol": 102.3}, "standard_deviation_of_their_initial_state_shifts_in_PBEsol_eV": 0.27, "slope_of_the_layer's_initial_state_shifts_along_z_in_PBEsol_eV_per_nm": 0.3, "part of the line that is screening by the other layers, in the continuum model, eV": -0.21}], "the_same_atoms_in_the_clean_stack": [{"atom": "C123", "place": "2.8 Å into the 4H-SiC from interface 1", "bonds_angstrom": {"Si105": 1.89, "Si114": 1.901, "Si121": 1.904, "Si137": 1.928}, "iao_charge": -1.05, "C 1s shift, eV": {"HSE06": 0.17, "r²SCAN": 0.17, "PBEsol": 0.16}, "parts_of_PBEsol's_shift_eV": {"initial_state": 0.15, "final_state": 0.01}}, {"atom": "C155", "place": "0.2 Å into the 4H-SiC from interface 1", "bonds_angstrom": {"O200": 1.456, "Si141": 1.878, "Si153": 1.907, "Si137": 1.916}, "iao_charge": -0.59, "C 1s shift, eV": {"HSE06": 1.59, "r²SCAN": 1.6, "PBEsol": 1.54}, "parts_of_PBEsol's_shift_eV": {"initial_state": 1.23, "final_state": 0.31}}, {"atom": "Si137", "place": "1.0 Å into the 4H-SiC from interface 1", "bonds_angstrom": {"C160": 1.872, "C138": 1.897, "C155": 1.916, "C123": 1.928}, "iao_charge": 1.06, "Si 2p shift, eV": {"HSE06": 0.05, "r²SCAN": 0.04, "PBEsol": 0.05}, "parts_of_PBEsol's_shift_eV": {"initial_state": -0.08, "final_state": 0.13}}], "with_the_defect": [{"charge": "+1", "net_spin_moment_mu_B": 0, "Fermi levels at which our DFT code's HSE06 has it lowest of the charges that stayed at the defect, in eV over the valence edge of 4H-SiC where that layer comes nearest, in a gap of 3.13 eV": [0.0, 1.73], "place": "2.1 Å into the 4H-SiC from interface 1", "new_bonds_angstrom": {"C123–H266": 1.1, "Si137–H266": 1.74}, "broken_bonds_angstrom": {"C123–Si137": 2.77}, "atoms_with_a_hole": [{"atom": "C123", "which": "bonded to the added H", "place": "3.0 Å into the 4H-SiC from interface 1", "bonds_angstrom": {"H266": 1.102, "Si114": 1.885, "Si105": 1.886, "Si121": 1.888}, "iao_charge": -0.9, "C 1s shift, eV": {"HSE06": 1.31, "r²SCAN": 1.29, "PBEsol": 1.12}, "parts_of_PBEsol's_shift_eV": {"initial_state": 1.1, "final_state": 0.02}, "change_eV": {"HSE06": 1.14, "r²SCAN": 1.13, "PBEsol": 0.96}, "parts_of_PBEsol's_change_eV": {"initial_state": 0.95, "final_state": 0.01}, "size_check_eV": 0.01}, {"atom": "C155", "which": "2.5 Å from the defect's centre", "place": "0.1 Å into the 4H-SiC from interface 1", "bonds_angstrom": {"O200": 1.443, "Si137": 1.896, "Si141": 1.925, "Si153": 1.928}, "iao_charge": -0.57, "C 1s shift, eV": {"HSE06": 2.67, "r²SCAN": 2.65, "PBEsol": 2.52}, "parts_of_PBEsol's_shift_eV": {"initial_state": 2.3, "final_state": 0.22}, "change_eV": {"HSE06": 1.08, "r²SCAN": 1.05, "PBEsol": 0.99}, "parts_of_PBEsol's_change_eV": {"initial_state": 1.07, "final_state": -0.08}, "size_check_eV": -0.01}, {"atom": "Si137", "which": "bonded to the added H", "place": "0.4 Å into the 4H-SiC from interface 1", "bonds_angstrom": {"H266": 1.738, "C160": 1.826, "C138": 1.836, "C155": 1.896}, "iao_charge": 1.19, "size_check_eV": -0.01}], "near_atoms_angstrom": {"H266": [0.0, 0.0, 0.0], "C123": [-0.23, -0.53, -0.94], "Si137": [-0.25, 0.38, 1.68], "Si105": [1.32, 0.14, -1.79], "C138": [-0.27, 2.15, 1.2], "C155": [1.42, -0.48, 1.97], "Si114": [-1.81, 0.17, -1.7], "Si121": [-0.23, -2.41, -0.78], "C160": [-1.84, -0.46, 2.0], "C107": [1.27, 2.03, -1.66], "Si141": [2.81, 0.16, 0.81], "Si129": [1.28, 2.68, 0.11], "C124": [2.82, -0.5, -0.89], "C140": [-0.22, -2.96, 1.04], "C116": [-1.79, 2.05, -1.59], "Si135": [-1.82, 2.71, 0.21], "Si153": [1.36, -2.41, 1.89]}, "PBEsol's initial-state changes of the near atoms' lines, with no hole, eV": {"C123 1s": 0.95, "Si137 2p": 1.76, "Si105 2p": 0.41, "C138 1s": 0.95, "C155 1s": 1.07, "Si114 2p": 0.38, "Si121 2p": 0.38, "C160 1s": 1.11, "C107 1s": 0.51, "Si141 2p": 0.66, "Si129 2p": 0.62, "C124 1s": 0.54, "C140 1s": 0.58, "C116 1s": 0.48, "Si135 2p": 0.58, "Si153 2p": 0.55}}, {"charge": "−1", "net_spin_moment_mu_B": 0, "Fermi levels at which our DFT code's HSE06 has it lowest of the charges that stayed at the defect, in eV over the valence edge of 4H-SiC where that layer comes nearest, in a gap of 3.13 eV": [1.74, 3.13], "place": "1.7 Å into the 4H-SiC from interface 1", "new_bonds_angstrom": {"C155–H266": 1.1}, "broken_bonds_angstrom": {"C155–O200": 2.43}, "atoms_with_a_hole": [{"atom": "C123", "which": "2.1 Å from the defect's centre", "place": "2.9 Å into the 4H-SiC from interface 1", "bonds_angstrom": {"Si114": 1.844, "Si105": 1.903, "Si121": 1.923, "Si137": 1.925}, "iao_charge": -1.06, "C 1s shift, eV": {"HSE06": -0.48, "r²SCAN": -0.49, "PBEsol": -0.44}, "parts_of_PBEsol's_shift_eV": {"initial_state": -0.47, "final_state": 0.03}, "change_eV": {"HSE06": -0.65, "r²SCAN": -0.65, "PBEsol": -0.6}, "parts_of_PBEsol's_change_eV": {"initial_state": -0.62, "final_state": 0.02}, "size_check_eV": -0.04}, {"atom": "C155", "which": "bonded to the added H", "place": "0.7 Å into the 4H-SiC from interface 1", "bonds_angstrom": {"H266": 1.105, "Si153": 1.808, "Si141": 1.832, "Si137": 1.839}, "iao_charge": -0.94, "C 1s shift, eV": {"HSE06": -0.82, "r²SCAN": -0.79, "PBEsol": -0.77}, "parts_of_PBEsol's_shift_eV": {"initial_state": -1.06, "final_state": 0.29}, "change_eV": {"HSE06": -2.41, "r²SCAN": -2.39, "PBEsol": -2.31}, "parts_of_PBEsol's_change_eV": {"initial_state": -2.29, "final_state": -0.02}, "size_check_eV": -0.04}, {"atom": "Si137", "which": "2.1 Å from the defect's centre", "place": "1.1 Å into the 4H-SiC from interface 1", "bonds_angstrom": {"C155": 1.839, "C160": 1.862, "C138": 1.898, "C123": 1.925}, "iao_charge": 1.1, "Si 2p shift, eV": {"HSE06": -0.5, "r²SCAN": -0.49, "PBEsol": -0.46}, "parts_of_PBEsol's_shift_eV": {"initial_state": -0.61, "final_state": 0.15}, "change_eV": {"HSE06": -0.56, "r²SCAN": -0.53, "PBEsol": -0.51}, "parts_of_PBEsol's_change_eV": {"initial_state": -0.53, "final_state": 0.02}, "size_check_eV": -0.03}], "near_atoms_angstrom": {"H266": [0.0, 0.0, 0.0], "C155": [0.07, 0.48, 0.99], "Si153": [0.15, -1.25, 1.51], "C123": [-1.52, 0.75, -1.2], "Si137": [-1.5, 1.37, 0.62], "Si141": [1.62, 1.34, 0.55], "Si121": [-1.47, -1.17, -1.12], "C124": [1.65, 0.72, -1.25], "Si122": [1.64, -1.19, -1.17], "C140": [-1.46, -1.85, 0.68], "Si105": [0.07, 1.34, -2.07], "C147": [1.67, -1.88, 0.6], "C111": [0.08, -1.8, -2.04], "C160": [-3.02, 0.71, 1.48], "O200": [0.97, 1.23, 3.13], "O257": [0.31, -1.8, 3.02], "C156": [3.14, 0.74, 1.43]}, "PBEsol's initial-state changes of the near atoms' lines, with no hole, eV": {"C155 1s": -2.29, "Si153 2p": -0.62, "C123 1s": -0.62, "Si137 2p": -0.53, "Si141 2p": -0.6, "Si121 2p": -0.34, "C124 1s": -0.52, "Si122 2p": -0.4, "C140 1s": -0.51, "Si105 2p": -0.36, "C147 1s": -0.52, "C111 1s": -0.28, "C160 1s": -0.41, "O200 1s": -3.74, "O257 1s": -0.55, "C156 1s": -0.78}}], "agreement_of_the_functionals_on_the_changes": {"margin": 0.1, "all methods": {"on_each_atom's_sign": {"agree": 5, "disagree": 0}, "on_each_pair's_order": {"agree": 8, "disagree": 0, "too_close_to_tell": 2}}, "r²SCAN against HSE06": {"on_each_atom's_sign": {"agree": 5, "disagree": 0}, "on_each_pair's_order": {"agree": 8, "disagree": 0, "too_close_to_tell": 2}, "mean_difference": 0.002, "mean_absolute_difference_as_percent_of_the_mean_size": 1.5, "mean_absolute_difference_in_changes_between_atoms_as_percent_of_their_mean_size": 1.7}, "PBEsol against HSE06": {"on_each_atom's_sign": {"agree": 5, "disagree": 0}, "on_each_pair's_order": {"agree": 8, "disagree": 0, "too_close_to_tell": 2}, "mean_difference": -0.014, "mean_absolute_difference_as_percent_of_the_mean_size": 8.0, "mean_absolute_difference_in_changes_between_atoms_as_percent_of_their_mean_size": 7.9}}, "median minutes for one hole on 32 CPUs, with each functional starting from the last one's orbitals": {"PBEsol": 2.7, "r²SCAN": 3.4, "HSE06": 17.9}, "run_times": ["single points of the ground state in VASP, in PBEsol, then r²SCAN, then HSE06, 3 runs (265 to 266 atoms): 1,935 to 2,610 s each on 32 vCPUs (AMD EPYC).", "single points with a core hole in VASP, in PBEsol, then r²SCAN, then HSE06, 14 runs (265 to 266 atoms): 1,155 to 6,203 s each on 32 vCPUs (AMD EPYC, Intel Xeon).", "single points with a core hole in VASP, in PBEsol, then r²SCAN (266 atoms): 773 s on 32 vCPUs (Intel Xeon)."]}